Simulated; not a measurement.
{"formula": "K2PbPuSe4", "space_group": "P2/m", "property": "magnetic ground state among collinear orders", "method": {"name": "r²SCAN+rVV10", "program": "dft", "known_error": "On compounds of Ce, Yb and the actinides in our tests, it told rightly whether a magnet has a net moment or is an antiferromagnet in 29 of 41, and gave moments to 30 of 43 that have no magnetic order."}, "notes": ["The moments are spins alone, and a site's is that within a sphere whose radius is about 0.4 of its atom's shortest bond.", "A label such as Se1 counts that element's sites, in the structure's order.", "The values with spin–orbit coupling rest on a further run, with no atom moved and the spins started along c. All the others leave it out. A small change in an actinide's spin doesn't show that the coupling matters little.", "A partly filled 5f shell has several states in r²SCAN, and a calculation can end in one that is up to 0.1 eV per atom above the lowest, with another gap and another ranking of the magnetic orders.", "The moments on plutonium are the spins alone, without the orbital moment, which opposes the spin and is usually as large or larger. The real moments on plutonium, and their order, may be quite different, or they may vanish. With five 5f electrons plutonium's real moment is about 1 μB at most, and with six it is zero, so a larger spin here doesn't mean a larger real moment.", "r²SCAN puts the filled 5f levels of plutonium too high and the empty ones too low, so the real gap may be much wider than r²SCAN's."], "caution": "Some of these results are doubtful; see the notes after them.", "values": {"magnetic_order": "antiferromagnetic", "kind_of_order_is_decided_in_this_method": true, "net_moment_μB_per_formula_unit": 0.0, "site_moments_μB": {"Pu": [4.28, -4.28], "Se1": [0.09, -0.09], "Se2": [0.09, -0.09]}, "with_spin_orbit": {"sizes_of_spin_moments_μB": {"Pu": 4.07}}, "without_it_on_the_same_k_points": {"sizes_of_spin_moments_μB": {"Pu": 4.28}}, "list_of_orders": [{"order": "spins opposed in none of the Pu–Pu pairs at 4.31 Å, all at 7.52 Å and half at 7.87 Å", "energy_meV_per_magnetic_atom": -2.4}, {"order": "the ground state's order (spins opposed in none of the Pu–Pu pairs at 4.31 Å, all at 7.52 Å and none at 7.87 Å)", "energy_meV_per_magnetic_atom": -2.3}, {"order": "spins opposed in none of the Pu–Pu pairs at 4.31 Å, all at 7.52 Å and all at 7.87 Å", "energy_meV_per_magnetic_atom": -2.2}, {"order": "parallel spins", "energy_meV_per_magnetic_atom": 0}, {"order": "spins opposed in all of the Pu–Pu pairs at 4.31 Å, all at 7.52 Å and half at 7.87 Å", "energy_meV_per_magnetic_atom": 2.5}]}, "structure": {"cell": {"a": 7.517, "b": 4.31, "c": 7.866, "beta": 108.04}, "sites": [["K", "1a", 0, 0, 0], ["K", "1e", 0.5, 0.5, 0], ["Pb", "1f", 0, 0.5, 0.5], ["Pu", "1g", 0.5, 0, 0.5], ["Se", "2m", 0.2616, 0, 0.7127], ["Se", "2n", 0.2814, 0.5, 0.2932]], "relaxed_in": "r²SCAN+rVV10", "starting_structure": "a calculated one from the Alexandria database"}, "ground_state": {"method": "r²SCAN+rVV10", "program": "dft", "energy_above_hull_meV_per_atom": 0}, "notes_on_the_results": {"notes": ["A run with spin–orbit coupling can settle in several states, so it was started both afresh and from the saved density of a run without the coupling. The start from the density gives the values with the coupling, since it ended 17 meV per Pu atom below the fresh start, which had a gap of 0.38 eV. These starts can't rule out a still lower state. Each run that read the density was on the DFT code, and its time includes a repeat of the run that saved it.", "By their coarse meshes of k-points, the list's energies can be several meV off.", "Spins are parallel out to 4.31 Å, and opposed in all of the Pu–Pu pairs at 7.52 Å and in none at 7.87 Å. The spins form alternating (100) layers, 7.1 Å apart.", "This is the lowest state found from ten collinear starts. The list's distances and energies, per Pu, are from rougher runs with fewer k-points, on the structure relaxed from parallel spins. With the full k-points, and relaxed only where that promised a gain, this state lies 2.3 meV per Pu below parallel spins. Relaxing this order promised next to no gain, so its structure is the one to which the parallel start relaxed. The order that is lowest in the list ends 0.1 meV per Pu above this one. The list leaves out further states, from +0.1 up."]}}